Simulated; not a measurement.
{"formula": "SrFe3(PO4)3", "space_group": "Imma", "property": "lattice thermal conductivity", "of": {"temperature_K": 300}, "method": {"name": "the phonons' Boltzmann equation with three-phonon, four-phonon and isotope scattering but none by spins, and wave-like tunnelling between branches, on forces from r²SCAN+U", "program": "The DFT code, phono3py 4.13 and FourPhonon 1.3, with our own scripts for the force constants", "known_error": "Our test against measurement left out runs that failed such a check."}, "notes": ["Those differ slightly, which adds to the error of any difference between the runs, and can by itself fail a check.", "The forces are those of the antiferromagnetic state that was calculated, at 0 K. Heat that the spins carry is left out, and so is their scattering of phonons. That scattering would lower the lattice's part, above all where the spins are disordered. In our test at 300 K, MnF₂, MnO and MnTe, and NiO and Fe₂O₃ with a U, came out at 0.7 to 1.4 times their measured conductivities, but Cr₂O₃ at 3.4 times.", "An element's sites are numbered in the order in which the structure lists them.", "Wavevectors q are in the reciprocal axes of the conventional cell.", "The remaining notes are on the crystal's structure and ground state.", "In our tests on oxides, the gap in r²SCAN with a U missed measured ones by 0.5 eV on average, and was about as often too wide as too narrow.", "r²SCAN+U can choose the wrong magnetic order, or give one to a crystal that really has none."], "caution": "Some of these results are doubtful; see the notes after them.", "values": {"conductivity_W_per_m_K": null}, "structure": {"cell": {"a": 10.484, "b": 13.47, "c": 6.542}, "sites": [["Sr", "4e", 0, 0.25, 0.4002], ["Fe", "4a", 0, 0, 0], ["Fe", "8g", 0.25, 0.6321, 0.25], ["P", "4e", 0, 0.25, 0.9052], ["P", "8g", 0.25, 0.0733, 0.25], ["O", "8h", 0, 0.1574, 0.0417], ["O", "8i", 0.1164, 0.25, 0.76], ["O", "16j", 0.1386, 0.0012, 0.796], ["O", "16j", 0.2103, 0.1363, 0.4329]], "relaxed_in": "r²SCAN+U (U = 2.5 eV on Fe)", "starting_structure": "a measured one from the Crystallography Open Database"}, "ground_state": {"method": "r²SCAN+U", "program": "dft", "energy_above_hull_meV_per_atom": 0, "magnetic_order": "antiferromagnetic"}, "notes_on_the_results": {"notes": ["The conductivity isn't settled, since the mesh of phonons is too coarse for it.", "The solution itself came to 3.49 W/(m K), as a mean over directions. That and the figures below may be far off, and count as no values. The force constants were fitted to the forces in 18 randomly displaced supercells, with Born charges found by perturbation theory with PBEsol+U, on the crystal as relaxed in that, with a U of 3.5 eV on Fe.", "By direction, the solution came to 3.15 W/(m K) along a, 2.97 along b and 4.34 along c.", "The heat capacity is 2.31 MJ/(m³ K). In displacements as large as classical thermal motion's, the cubic forces are 13% of the harmonic ones. The strongest bonds set that figure, which says little of a loosely held atom. Over all the modes, most of which carry little heat, the phonons' widths are on average 1.9% of their frequencies. Four-phonon collisions make 5% of the scattering of those that carry the heat.", "Half of the heat is carried by phonons below 57 cm⁻¹, and nine tenths below 185, in a spectrum that reaches 1158 and whose widest gap runs from 646 to 878. Half is carried by free paths of over 31 nm, in modes that hold 0.45% of the heat capacity. Half is carried by phonons that are faster than 3.2 km/s, and half by those that live longer than 7.4 ps. These medians follow whichever modes still carry the heat, so more scattering can raise them.", "By frequency, in steps of 50 cm⁻¹ from zero, the shares of the heat are 39, 33, 13, 5, 2, 2 and 1%, with 4% above 350. By branch, counted from the lowest at each wavevector, the first 6 carry 34, 22, 13, 1, 2 and 1%, and the other 108 together 27%.", "These are the 8 modes with the largest shares of the heat on this mesh of 126 wavevectors, each with its number of equivalent wavevectors, its frequency, speed and lifetime, and their joint share: branch 1 at q = (0, 1/3, 0), ×2, 28 cm⁻¹, 3.3 km/s, 72 ps, 6.3%; branch 1 at q = (0, 0, 1/7), ×2, 25 cm⁻¹, 3.4 km/s, 81 ps, 6.0%; branch 2 at q = (0, 0, 1/7), ×2, 29 cm⁻¹, 3.8 km/s, 53 ps, 4.9%; branch 1 at q = (1/3, 1/3, 0), ×4, 48 cm⁻¹, 3.2 km/s, 25 ps, 4.3%; branch 2 at q = (1/3, 0, 0), ×2, 39 cm⁻¹, 3.5 km/s, 31 ps, 4.0%; branch 3 at q = (0, 1/3, 1/7), ×4, 72 cm⁻¹, 5.9 km/s, 7.0 ps, 3.2%; branch 1 at q = (0, 1/3, 1/7), ×4, 41 cm⁻¹, 3.5 km/s, 19 ps, 3.1%; branch 3 at q = (1/3, 0, 0), ×2, 74 cm⁻¹, 5.8 km/s, 7.4 ps, 2.7%. The modes nearest Γ also stand for the longer waves that the mesh misses, so their shares, and those of the lowest frequencies, depend on the mesh.", "It would be 5% higher without four-phonon scattering, the same with one isotope of each element, and 1% higher by relaxation times. Tunnelling between modes gives 11% of it, or 0.40 W/(m K), which is left out of the shares of the heat above. Our own correction for the longest sound waves, which phono3py's mesh samples poorly, gives 18% of the conductivity. In grains of 100 nm, whose walls scatter every phonon, it is 2.47 W/(m K), or 71% as much. That includes 0.40 W/(m K) of tunnelling, which was calculated again with the walls' scattering added to the modes' widths. Of the heat in those grains, tunnelling aside, half is carried below 73 cm⁻¹ and nine tenths below 249, and the lowest three branches carry 56%. With tunnelling, the conductivity within such a grain is 2.35 W/(m K) along a, 1.97 along b and 3.10 along c. Tunnelling isn't calculated again for the mean values without four-phonon scattering and with one isotope of each element, but is held at 0.40 W/(m K).", "By the fitted force constants, the lowest optical mode at Γ is 82 cm⁻¹, with 76% of its kinetic energy on Sr and 16% on Fe (16% on Fe2); and the lowest mode of the waves that double the cell, at q = (1/2, 1/2, 0), is 66 cm⁻¹, with 31% of its kinetic energy on Sr, 28% on O (11% on O4), 28% on Fe (22% on Fe2) and 13% on P. A mode can be low because its atoms are heavy, so these shares needn't show which atom is held most loosely.", "A separate calculation of its harmonic spectrum, by frozen waves, found no imaginary mode at its own wavevectors."]}, "run_times": {"this_property": ["Drawing of randomly displaced supercells: 5 s on 4 vCPUs (Intel Xeon).", "r²SCAN+U single point, with its SCF unconverged, 4 runs (1 k-point, spin-polarised): from 28 min (304 atoms) to 2.0 h (380 atoms) on 16 vCPUs (AMD EPYC), summing to 5.5 h.", "r²SCAN+U single point, with its SCF unconverged, 6 runs (spin-polarised): from 33 min (304 atoms, 2 k-points) to 73 min (380 atoms, 2 k-points) on 32 vCPUs, summing to 5.7 h.", "r²SCAN+U single point, 9 runs (spin-polarised): from 45 min (304 atoms, 1 k-point) to 3.4 h (304 atoms, 2 k-points) on 32 vCPUs, summing to 15 h.", "r²SCAN+U single point (380 atoms, 1 k-point, spin-polarised): 1.7 h on 16 vCPUs (AMD EPYC).", "r²SCAN+U single point (228 atoms, 4 k-points, spin-polarised): 7.9 min on 32 vCPUs (AMD EPYC).", "r²SCAN+U single point, 2 runs (228 atoms, spin-polarised): 4.1 min (4 k-points) and 7.1 min (2×2×2 k-mesh) on 16 vCPUs (AMD EPYC).", "r²SCAN+U single point, unfinished, 2 runs (380 atoms, 2×2×2 k-mesh, spin-polarised): 63 to 86 min each on 32 vCPUs (Intel Xeon).", "r²SCAN+U single point, out of memory, 4 runs (spin-polarised): from 18 s (304 atoms, 2 k-points) to 41 s (228 atoms, 2×2×2 k-mesh) on 32 vCPUs, summing to 2.1 min.", "r²SCAN+U single point, 8 runs (spin-polarised): from 3.0 min (304 atoms, 1 k-point) to 28 min (304 atoms, 4 k-points) on 16 vCPUs (AMD EPYC), summing to 94 min.", "PBEsol+U single point, 4 runs (76 atoms, spin-polarised): from 22 s (12 k-points) to 65 s (54 k-points) on 16 vCPUs (AMD EPYC), summing to 2.9 min.", "PBEsol+U search for the lowest filling of the orbitals (76 atoms, 4 k-points, spin-polarised, light settings): 88 s on 16 vCPUs (AMD EPYC).", "PBEsol+U relaxation (76 atoms, 24 k-points, spin-polarised, 6 steps): 64 s on 16 vCPUs (AMD EPYC).", "PBEsol+U single point with band energies, 2 runs (76 atoms, 54 k-points, spin-polarised): 1.7 min (bands at 53 k-points) and 2.2 min (bands at 55 k-points) on 16 vCPUs (AMD EPYC).", "PBEsol+U DFPT permittivity and Born charges with their ground state (76 atoms, 45 k-points, 96-point k-mesh for the field's response in a reduced basis, spin-polarised): 50 min on 32 vCPUs (Intel Xeon).", "phono3py and FourPhonon, phonon Boltzmann transport with three-phonon scattering and randomly sampled four-phonon processes, after a fit of force constants to given forces (38 atoms, 126 three-phonon q-points): 18 min on 16 vCPUs (AMD EPYC).", "Together these used 925 vCPU-hours."]}}